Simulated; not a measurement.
{"formula": "V3Ru3Si2", "space_group": "R3m", "property": "magnetic moments under pressure", "method": {"name": "r²SCAN, from cells of slightly less and more volume with the shape and atoms relaxed, at 0 K", "program": "dft", "known_error": "In our tests of r²SCAN on three strongly magnetic metals, the net moment's fall with pressure was within 12% of the measured one in two of them, but three times too small in YFe₂, and in 29 crystals whose d ln m/d ln V was 1 or more, another meta-GGA found no magnetic order in half, and typically differed by a factor of two in the rest."}, "notes": ["The remaining notes are on the crystal's structure and ground state.", "r²SCAN can give a metal moments that are too large, or that the real one lacks, and can choose the wrong order."], "values": {"log_moment_slope_with_log_volume": 3.53, "hydrostatic_bulk_modulus_GPa": 254}, "structure": {"cell": {"a": 4.167, "c": 20.428}, "sites": [["V", "3a", 0, 0, 0], ["V", "3a", 0, 0, 0.1209], ["V", "3a", 0, 0, 0.4968], ["Ru", "3a", 0, 0, 0.3712], ["Ru", "3a", 0, 0, 0.6222], ["Ru", "3a", 0, 0, 0.8718], ["Si", "3a", 0, 0, 0.2464], ["Si", "3a", 0, 0, 0.7472]], "relaxed_in": "r²SCAN", "starting_structure": "a calculated one from the Alexandria database"}, "ground_state": {"method": "r²SCAN", "program": "dft", "energy_above_hull_meV_per_atom": 14, "magnetic_order": "ferrimagnetic"}, "notes_on_the_results": {"notes": ["With 2% less and more volume (steps of 0.02 in ln V), and the shape and atoms relaxed, in the same magnetic order, the pressure changes by +5.32 and −4.83 GPa, which is a bulk modulus of 254 GPa. Each 1% of volume changes a by 0.32% and c by 0.36%.", "The integral of the spin density's size, which is 0.34 μB per atom, changes by −6.63% when squeezed and by +7.50% when stretched, so d ln m/d ln V is 3.53. The net moment changes by +0.009 and −0.017 μB per formula unit."]}, "run_times": {"this_property": ["r²SCAN relaxation in a fixed cell, 5 runs (8 atoms, 864 k-points, spin-polarised): from 20 s (4 steps) to 30 s (3 steps) on 16 vCPUs, summing to 2.0 min."]}}